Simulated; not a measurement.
{"formula": "CaAgIn6", "space_group": "Cmmm", "property": "relaxed structure and formation energy", "method": {"name": "r²SCAN", "program": "dft", "known_error": "On alloys and other crystals with few anions or none in our tests, it missed measured formation enthalpies by 0.05 eV per atom and volumes by 1.5% on average. Its competing phases and elements may have used any of our builds. Put on one zero, their energies agreed within 0.13 meV per atom in nine of ten, but about one magnetic run in fifty ended in another state."}, "notes": ["A learned potential took the relaxation's first steps, and DFT finished it. No distortion of lower symmetry was looked for, except any that an order of spins or orbitals brings, so the crystal may be unstable against one.", "The hull is built from a list of measured and predicted phases of these elements, in the same method. Most of those were relaxed by a learned potential and then loosely by DFT, which in a few left the potential's cell as it was.", "In our tests the cohesive energies of 22 transition metals missed by 0.4 eV per atom on average, and a compound carries its elements' errors in proportion.", "The states at the Fermi level are averaged over about 0.1 eV.", "A label such as In1 counts that element's sites, in the structure's order.", "The formation energy is relative to fcc Ca, fcc Ag and tetragonal In.", "Our list of phases has no other structure of this formula, so none was compared."], "values": {"formation_energy_eV_per_atom": -0.165, "energy_above_hull_meV_per_atom": 82, "cohesive_energy_eV_per_atom": 2.58, "band_gap_eV": 0.0, "states_at_fermi_level_per_eV_per_atom": 0.37, "unenhanced_sommerfeld_coefficient_mJ_per_K2_per_mol_of_atoms": 0.88, "density_g_per_cm3": 6.89, "volume_Å3_per_atom": 25.2, "magnetic_order": "none", "dimensions_of_bonding": 3, "is_polar": false, "nearest_neighbours_Å": {"Ag–In": 2.88, "In–In": 3.04, "Ca–In": 3.31}, "neighbours": {"Ca": "12 In (4 at 3.31, 4 at 3.34 and 4 at 3.36 Å) and 2 Ag at 3.80 Å", "Ag": "8 In (4 at 2.88 and 4 at 3.31 Å) and 2 Ca at 3.80 Å", "In1": "8 In (4 at 3.12 and 4 at 3.67 Å), 2 Ag at 3.31 Å and 2 Ca at 3.31 Å", "In2": "2 Ag at 2.88 Å, 9 In at 3.04 to 3.67 Å and 2 Ca at 3.34 Å", "In3": "8 In (4 at 3.12, 2 at 3.24 and 2 at 3.47 Å) and 2 Ca at 3.36 Å"}, "lowest_mixture_of_other_formulas": [{"formula": "AgIn2", "space_group": "Fm-3m", "share_of_atoms": 0.375, "formation_energy_eV_per_atom": -0.066, "structure_is_by_analogy": true}, {"formula": "CaIn2", "space_group": "P6_3/mmc", "share_of_atoms": 0.375, "formation_energy_eV_per_atom": -0.594, "structure_is_from": "the Materials Project"}, {"formula": "In", "share_of_atoms": 0.25}], "energy_above_that_mixture_meV_per_atom": 82}, "structure": {"cell": {"a": 7.605, "b": 10.848, "c": 4.888}, "sites": [["Ca", "2a", 0, 0, 0], ["Ag", "2b", 0.5, 0, 0], ["In", "4e", 0.25, 0.25, 0], ["In", "4h", 0.3001, 0, 0.5], ["In", "4j", 0, 0.212, 0.5]], "relaxed_in": "r²SCAN", "before_relaxation": {"source": "a calculated one from the Alexandria database", "space_group": "Cmmm", "cell": {"a": 7.706, "b": 10.961, "c": 4.897}, "sites": [["Ca", "2a", 0, 0, 0], ["Ag", "2b", 0.5, 0, 0], ["In", "4e", 0.25, 0.25, 0], ["In", "4h", 0.2974, 0, 0.5], ["In", "4j", 0, 0.2165, 0.5]]}}, "notes_on_the_results": {"notes": ["The AgIn₂ in the mixture lies 19 meV per atom below a measured form, which is in space group I4/mcm (COD 1509415).", "No moments survive from a start with parallel spins."]}, "run_times": {"relaxation_and_ground_state": ["The learned potential PET-MAD, first guess at the structure, which DFT may not use (8 atoms): 11 s on 4 vCPUs (Intel Xeon).", "r²SCAN single point, 4 runs (8 atoms): from 10 s (192 k-points, light settings) to 41 s (480 k-points) on 4 vCPUs (Intel Xeon), summing to 80 s.", "r²SCAN relaxation, 2 runs (8 atoms): 12 s (192 k-points, 6 steps) and 18 s (480 k-points, 5 steps) on 16 vCPUs (Intel Xeon).", "r²SCAN single point with band energies (8 atoms, 200 k-points, bands at 202 k-points): 6 s on 16 vCPUs (AMD EPYC).", "Together these used 16 vCPU-minutes."]}}